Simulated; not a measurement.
{"formula": "BaFe2(PO4)2", "space_group": "P1", "property": "vacancy", "of": {"defect": "Ba vacancy", "charge": 0}, "method": {"name": "r²SCAN+U (U = 2.5 eV on Fe) supercell, relaxed in a fixed cell", "program": "dft", "known_error": ""}, "notes": ["Only the neutral defect was calculated, though in a crystal with a gap a charged one may cost less.", "The remaining notes are on the crystal's structure and ground state.", "In our tests on oxides, the gap in r²SCAN with a U missed measured ones by 0.5 eV on average, and was about as often too wide as too narrow.", "r²SCAN+U can choose the wrong magnetic order, or give one to a crystal that really has none.", "With a U, an order of the d orbitals can distort a crystal far more than it really does."], "values": {"formation_energy_with_its_atom_put_in_its_element_eV": null, "element_as": null, "change_of_net_moment_muB": null}, "structure": {"cell": {"a": 4.882, "b": 4.887, "c": 8.27, "alpha": 73.25, "beta": 73.7, "gamma": 60.16}, "sites": [["Ba", "1a", 0, 0, 0], ["Fe", "1a", 0.1728, 0.1665, 0.4898], ["Fe", "1a", 0.8265, 0.8405, 0.5106], ["P", "1a", 0.4232, 0.4301, 0.7279], ["P", "1a", 0.5822, 0.5792, 0.2728], ["O", "1a", 0.1552, 0.4438, 0.6528], ["O", "1a", 0.2579, 0.853, 0.3394], ["O", "1a", 0.3497, 0.3614, 0.9215], ["O", "1a", 0.4347, 0.7567, 0.6679], ["O", "1a", 0.5769, 0.2495, 0.3419], ["O", "1a", 0.6369, 0.6411, 0.0791], ["O", "1a", 0.7536, 0.1609, 0.665], ["O", "1a", 0.8579, 0.5733, 0.3352]], "relaxed_in": "r²SCAN+U (U = 2.5 eV on Fe)", "starting_structure": "a calculated one from the Materials Project"}, "ground_state": {"method": "r²SCAN+U", "program": "dft", "energy_above_hull_meV_per_atom": 0, "magnetic_order": "antiferromagnetic"}, "notes_on_the_results": {"notes": ["Its energy isn't settled. It changes how the orbitals are filled over 5.1 Å away, so the supercell has left the crystal's state. In a supercell of 130 atoms that repeats every 10.9 Å, the calculation gave 8.27 eV for the vacancy, against bcc Ba (space group Im-3m). A lone vacancy's energy in this crystal may be very different, so nothing here counts as a value. A learned potential (PET-OMat) gave DFT its first guess. Two further starting structures for DFT had a new bond between two of the vacancy's anions. Those gave no clearly lower form.", "The remaining notes are on the crystal's structure and ground state.", "The crystal's relaxation began in space group R-3 with 13 atoms in the primitive cell, and didn't keep that symmetry."]}, "run_times": {"this_property": ["The learned potential PET-OMat, relaxations of a supercell with a vacancy (129 atoms, 1 defect position): 2.6 min on 16 vCPUs (AMD EPYC).", "r²SCAN+U relaxation in a fixed cell, 10 runs (8 k-points, spin-polarised): from 9.7 min (130 atoms, 6 steps) to 37 min (129 atoms, 24 steps) on 16 vCPUs (Intel Xeon), summing to 3.9 h.", "r²SCAN+U single point, 3 runs (spin-polarised): from 16 s (26 atoms, 40 k-points) to 7.4 min (129 atoms, 18 k-points) on 16 vCPUs (Intel Xeon), summing to 8.4 min.", "Together these used 65 vCPU-hours.", "Its runs, timed or not, include those on the perfect crystal, but not any shared ones behind its element's energy."]}}